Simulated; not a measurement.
{"formula": "PdSe", "space_group": "P4_2/mbc", "property": "a calculation that gave no result", "of": "relaxed structure and ground state", "method": {"name": "r²SCAN", "program": "ABINIT 10.8.3", "in_general": "The crystal is relaxed with density functional theory in ABINIT, a plane-wave PAW code, using r²SCAN, a meta-GGA functional, with spin. DFT starts from a learned potential's guess (PET-MAD or PET-OMat) where that lies near the starting structure, and from the starting structure too where the guess goes far. A few collinear magnetic orders are tried wherever a moment survives, and the relaxation keeps the starting symmetry unless such an order lowers it. All this is at 0 K, for perfectly ordered crystals, without zero-point energy, spin–orbit coupling, a Hubbard U or long-range dispersion forces. ABINIT's PAW files are the JTH set, which was made with PBE."}, "notes": ["Its times may leave out other runs that it had begun."], "structure": {"relaxed_in": null, "starting_structure": "a measured one from the Crystallography Open Database", "before_relaxation": {"space_group": "P4_2/mbc", "cell": {"a": 11.565, "c": 6.998}, "sites": [["Pd", "8g", 0.1126, 0.6126, 0.25], ["Pd", "8h", 0.0451, 0.1307, 0], ["Pd", "8h", 0.2318, 0.3578, 0], ["Se", "8g", 0.4033, 0.9033, 0.25], ["Se", "16i", 0.1101, 0.823, 0.2248]]}}, "notes_on_the_results": {"notes": ["Our own script stopped ABINIT's run of band energies, because its log had been silent for 30 minutes. But ABINIT logs only the first k-point of such a run, so it was probably still working. That is listed as an error, though the stop was ours."]}, "run_times": {"this_calculation": ["The learned potential PET-MAD, first guess at the structure, which DFT may not use (48 atoms): 14 s on 4 vCPUs (AMD EPYC).", "ABINIT, r²SCAN single point, 3 runs (48 atoms): from 33 min (24 k-points) to 50 min (32 k-points) on 16 vCPUs (AMD EPYC), summing to 2.2 h.", "The learned potential PET-OMat, finite-difference Hessian to precondition DFT's relaxation (48 atoms): 13 s on 4 vCPUs (Intel Xeon).", "ABINIT, r²SCAN relaxation (48 atoms, 12 k-points, 3 steps): 1.8 h on 16 vCPUs (AMD EPYC).", "ABINIT, r²SCAN single point with band energies, unfinished (48 atoms, 24 k-points): 66 min on 16 vCPUs (AMD EPYC).", "Together these used 82 vCPU-hours."]}}